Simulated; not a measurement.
{"formula": "CsBaCr3F12", "space_group": "C2/c", "property": "magnetic ordering temperature, exchange couplings and magnons", "method": {"name": "r²SCAN+U (U = 1 eV on Cr) fit to collinear orders' energies, with a classical Monte Carlo", "program": "The DFT code and UppASD 6.0.2", "known_error": "On oxides and fluorides with a U it was mostly too low, and came within a quarter of the measured ordering temperature for 7 of 9 in our first test but only 1 of 11 in a second, where it gave 0.1 to 2 times the measured one, and it was far too high for a ferromagnetic iodide."}, "notes": ["These values belong to the calculated collinear order, which may well not be the real one, and another order would have others.", "The couplings are from the energies of collinear orders, with the relaxed crystal held. 22 runs were made, in cells of up to 136 atoms. The k-meshes have 8 to 12 points. The order's distortion, which is averaged out of the structure, is left out of these runs too. It lowers the calculated order, so the model can understate that order's stability and its ordering temperature.", "The model leaves out anisotropy, which can hold a collinear order against a small gain.", "The Curie–Weiss temperature is much rougher than an ordering temperature, and can have the wrong sign where couplings compete.", "A coupling's neighbours are the number of such pairs that an atom of its first site has, on average.", "With the same couplings, quantum spins S would have mean-field and Curie–Weiss temperatures (S + 1)/S times as large as these classical ones.", "With a U the couplings and magnons may still be too strong. Classical spins order too low, which can hide that in the temperature.", "An element's sites are numbered as they come in the structure.", "The remaining notes are on the crystal's structure and ground state.", "In our tests on five chlorides and bromides, the gap in r²SCAN with a U was up to 1.5 eV too narrow. We have tested no fluoride, whose gap may be several eV too narrow.", "r²SCAN+U can choose the wrong magnetic order, or give one to a crystal that really has none."], "caution": "Some of these results are doubtful; see the notes after them.", "structure": {"cell": {"a": 17.181, "b": 9.883, "c": 14.988, "beta": 124.3}, "sites": [["Cs", "8f", 0.113, 0.1099, 0.4645], ["Ba", "8f", 0.1295, 0.3703, 0.0011], ["Cr", "8f", 0.0935, 0.1836, 0.7268], ["Cr", "8f", 0.0986, 0.4471, 0.2364], ["Cr", "8f", 0.2219, 0.1319, 0.2701], ["F", "4e", 0, 0.3901, 0.25], ["F", "4e", 0, 0.8765, 0.25], ["F", "8f", 0.0031, 0.1655, 0.5784], ["F", "8f", 0.0199, 0.4126, 0.0863], ["F", "8f", 0.0496, 0.3694, 0.7053], ["F", "8f", 0.1247, 0.0034, 0.2356], ["F", "8f", 0.1396, 0.2635, 0.2684], ["F", "8f", 0.1702, 0.1561, 0.1235], ["F", "8f", 0.1741, 0.4925, 0.3824], ["F", "8f", 0.1786, 0.2022, 0.8791], ["F", "8f", 0.1837, 0.2342, 0.6957], ["F", "8f", 0.197, 0.4861, 0.2155], ["F", "8f", 0.2237, 0.3939, 0.5817]], "relaxed_in": "r²SCAN+U (U = 1 eV on Cr)", "starting_structure": "a measured one from the Crystallography Open Database"}, "values": {"curie_temperature_K": null, "mean_field_temperature_K": null, "curie_weiss_temperature_K": -11, "model_keeps_the_order": false, "magnon_bandwidth_meV": null, "mean_spins_with_what_they_induce_μB": {"Cr1": 3.0, "Cr2": 3.0, "Cr3": 3.0}, "chief_couplings": [{"pair": "Cr2–Cr2", "distance_Å": 3.63, "neighbours": 1, "spins": "opposed", "J_meV": -1.34}, {"pair": "Cr2–Cr2", "distance_Å": 5.98, "neighbours": 1, "spins": "parallel", "J_meV": -0.04}, {"pair": "Cr2–Cr3", "distance_Å": 3.64, "neighbours": 1, "spins": "half opposed", "J_meV": -1.0}, {"pair": "Cr2–Cr3", "distance_Å": 3.64, "neighbours": 1, "spins": "half opposed", "J_meV": 0.6}, {"pair": "Cr2–Cr3", "distance_Å": 6.25, "neighbours": 1, "spins": "half opposed", "J_meV": 0.03}, {"pair": "Cr1–Cr3", "distance_Å": 3.64, "neighbours": 1, "spins": "opposed", "J_meV": -1.52}, {"pair": "Cr1–Cr3", "distance_Å": 3.66, "neighbours": 1, "spins": "opposed", "J_meV": -1.6}, {"pair": "Cr1–Cr3", "distance_Å": 6.27, "neighbours": 1, "spins": "opposed", "J_meV": 0.03}, {"pair": "Cr1–Cr1", "distance_Å": 3.65, "neighbours": 1, "spins": "parallel", "J_meV": -0.56}, {"pair": "Cr1–Cr2", "distance_Å": 5.16, "neighbours": 1, "spins": "half opposed", "J_meV": 0.04}, {"pair": "Cr1–Cr2", "distance_Å": 6.23, "neighbours": 1, "spins": "half opposed", "J_meV": 0.11}]}, "ground_state": {"method": "r²SCAN+U", "program": "dft", "energy_above_hull_meV_per_atom": 1, "magnetic_order": "ferrimagnetic", "kind_of_order_is_decided_in_this_method": false}, "notes_on_the_results": {"notes": ["They are fitted to E = −Σ J e·e over pairs of unit vectors, so a positive J favours parallel spins. There are 16 couplings, out to 6.3 Å, which take in those of longer bonds. Of the couplings, 5 are too small to tell from none, and taken as none. The fit misses the energies by 0.01 meV per spin, where those energies span 2.6 meV per spin.", "All of one atom's couplings add up to: Cr1 +2.52, Cr2 +1.31, Cr3 +3.08 meV. In such a sum each counts as positive where it favours this order. In the model, parallel spins lie 2.6 meV per spin above this order, with the structure held.", "Cooled in UppASD, the model ends in a spiral or canted state, 0.42 meV per spin below this order. That gain is 26.9% of the cooled state's energy. In that state the Cr2–Cr3 pairs at 3.64 Å that are parallel in this order have a mean cosine of −0.56, and the Cr1–Cr1 pairs at 3.65 Å that are parallel in this order have a mean cosine of −0.99.", "In a classical Monte Carlo (UppASD) the cooled state orders at 2.3 K, against 14 K in mean field. Since that state isn't the collinear order that was calculated, neither of its temperatures is given as a value. In one direction its order has next to no stiffness, since its layers or chains are hardly coupled or since couplings cancel, and a lone layer or chain of such spins never quite orders. So the Monte Carlo's figure is only an estimate: the temperature at which the order spreads across the finite sample that was simulated, or across one of its layers. Whether and where the real crystal orders would depend on its anisotropy and on quantum fluctuations, which are left out.", "The remaining notes are on the crystal's structure and ground state.", "The magnetic order is undecided, since the lowest states are too close to rank with confidence. Its opposed Cr moments are equal, as in an antiferromagnet, and it counts as ferrimagnetic only because no symmetry relates their sites.", "In its magnetic order, a distortion shifts atoms by up to 0.01 Å, which is averaged out in the structure that is given."]}, "run_times": {"this_property": ["r²SCAN+U single point, 22 runs (spin-polarised): from 31 s (68 atoms, 12 k-points) to 3.3 min (136 atoms, 8 k-points) on 16 vCPUs, summing to 25 min.", "UppASD, classical Heisenberg Monte Carlo temperature scan with the model's ground state (12 spins and 38 couplings per cell, supercells of some thousands of spins): 2.8 min on 16 vCPUs (AMD EPYC).", "Together these used 7.5 vCPU-hours."]}}